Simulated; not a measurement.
{"formula": "RaZnOS", "space_group": "Cmcm", "property": "Bader charges", "method": {"name": "r²SCAN, with Bader's analysis of the density", "program": "our DFT code", "known_error": "In our tests on over 100 crystals, our DFT code's and VASP's mean charges of an element differed by 0.01 e in the median, and by about 0.3 e at most, in perchlorates, where our DFT code's match a calculation with all the electrons."}, "notes": ["A Bader charge is not an oxidation state: in a salt it's usually smaller, and in an alloy it also counts how the atoms share the space.", "Our own script averages the atoms' charges, and gives any maximum of the density on a bond between two like atoms of a non-metal or metalloid to those atoms.", "The values leave out spin–orbit coupling.", "The remaining notes are on the crystal's structure and ground state.", "Nearly all the compounds of Ra from which the hull is built are copies of like elements' compounds, so a missing competing phase is likelier than usual.", "The gap in r²SCAN is typically 20 to 30% too narrow, by our tests."], "structure": {"cell": {"a": 4.01, "b": 13.212, "c": 6.261}, "sites": [["Ra", "4c", 0, 0.3897, 0.25], ["Zn", "4c", 0, 0.0927, 0.25], ["O", "4a", 0, 0, 0], ["S", "4c", 0, 0.6858, 0.25]], "relaxed_in": "r²SCAN", "starting_structure": "a calculated one, made by putting other elements into a structure from the Materials Project or the Crystallography Open Database, with its cell estimated from like compounds, by learned potentials and a fit to DFT's volumes"}, "values": {"mean_charges_e": {"Ra": 1.56, "Zn": 1.06, "O": -1.4, "S": -1.22}, "mean_basin_volumes_Å3": {"Ra": 27.5, "Zn": 11.8, "O": 14.7, "S": 28.9}}, "ground_state": {"method": "r²SCAN", "program": "our DFT code", "energy_above_hull_meV_per_atom": 0, "magnetic_order": "none"}, "run_times": {"this_property": ["Our DFT code, r²SCAN single point with Bader charges (8 atoms, 216 k-points): 26 s on 4 vCPUs (Intel Xeon)."]}}